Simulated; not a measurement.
{"formula": "SiP2S6", "space_group": "R3", "property": "electric field gradients and quadrupole couplings", "method": {"name": "r²SCAN+rVV10", "program": "dft", "known_error": "In our tests on 74 crystals, 83 quadrupole couplings of various elements lay typically 10% from the measured ones, and within 25% four times in five, though small ones can be far off."}, "notes": ["The gradients are for atoms at rest. Vzz is the tensor's principal value of largest size. A coupling is the size of eQVzz/h, for the isotope's tabulated quadrupole moment Q (Stone, IAEA, INDC(NDS)-0833, 2021). A site's number counts its element's sites in the structure's order.", "The remaining notes are on the crystal's structure and ground state.", "The gap in r²SCAN+rVV10 is typically 20 to 30% too narrow, by our tests."], "caution": "Some of these results are doubtful; see the notes after them.", "structure": {"cell": {"a": 5.808, "c": 18.972}, "sites": [["Si", "3a", 0, 0, 0], ["P", "3a", 0, 0, 0.276], ["P", "3a", 0, 0, 0.3897], ["S", "9b", 0.0093, 0.3102, 0.0811], ["S", "9b", 0.0088, 0.6999, 0.9186]], "relaxed_in": "r²SCAN+rVV10", "starting_structure": "a calculated one from the Alexandria database"}, "values": {"sites": {"Si": {"Vzz_1e21_V_per_m2": -0.25, "asymmetry": 0.0}, "P1": {"Vzz_1e21_V_per_m2": -0.96, "asymmetry": 0.0}, "P2": {"Vzz_1e21_V_per_m2": -0.91, "asymmetry": 0.0}, "S1": {"Vzz_1e21_V_per_m2": 18.2, "asymmetry": 0.89, "Vzz_axis": "at right angles to c", "isotope": "33S", "quadrupole_coupling_size_MHz": 30.5, "highest_NQR_line_MHz": 17.2}, "S2": {"Vzz_1e21_V_per_m2": 18.4, "asymmetry": 0.9, "Vzz_axis": "at right angles to c", "isotope": "33S", "quadrupole_coupling_size_MHz": 30.9, "highest_NQR_line_MHz": 17.4}}}, "ground_state": {"method": "r²SCAN+rVV10", "program": "dft", "energy_above_hull_meV_per_atom": 41, "magnetic_order": "none"}, "notes_on_the_results": {"notes": ["By Löwdin's projections, S1's p orbital along the axis of Vzz holds 1.13 electrons, and the two across it 1.65 each on average; S2's p orbital along the axis of Vzz holds 1.12 electrons, and the two across it 1.65 each on average. These counts move charge from anions to cations, so they compare only between sites with like neighbours, and to about 0.03 electron. In our tests such counts followed large changes of a gradient, but not always those of about 10%.", "Where the asymmetry is near 1, Vzz's sign and axis say little."]}, "run_times": {"this_property": ["r²SCAN+rVV10 single point with electric field gradients (9 atoms, 245 k-points): 14 s on 4 vCPUs (AMD EPYC).", "r²SCAN+rVV10 single point (9 atoms, 245 k-points): 23 s on 4 vCPUs (AMD EPYC).", "Together these used 2.5 vCPU-minutes."]}}